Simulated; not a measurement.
{"formula": "Mg2PtSi2", "space_group": "C2/m", "property": "orbital make-up of the electronic states", "method": {"name": "r²SCAN, with Löwdin's projections of the states", "program": "our DFT code", "known_error": "In our tests on 61 crystals, our DFT code and VASP agreed within 0.05 eV on a centre and 1 point on a share nine times in ten, but another choice of orbitals often changes a share by 10 to 60% of itself, and typically moves a centre by 0.1 eV, or by 0.3 for an early metal's d and 0.7 for a metal's p."}, "notes": ["Our DFT code projects the states on free atoms' orbitals, made orthogonal by Löwdin's method, and our own script averages over energy, so counts and shares are approximate.", "A shell's centre is the mean energy of the middle 80% of its filled states, over all its element's atoms, and its marks are the means around their 10% and 90% points. Its count includes its share of the bonds, so a formally empty shell has one too.", "Energies are from the Fermi level, and states are counted down to −12 eV, or −17 for Si 3p. A shell may have gaps between its marks, so its centre is a mean and needn't be a level. Weight in a distant band can pull a mark far out, and the centre too.", "Densities of states are of both spins, and are converged to about 5%, except beside narrow peaks and in dips. Those at the Fermi level are averaged over about 0.1 eV, so beside a steep edge they take in its tail.", "The rest of the states lies in shells that aren't named, such as most elements' outer s, or in no orbital, as between the atoms. Most metals' empty p shells aren't projected on, so their neighbours' counts and shares take in part of that weight.", "These states are calculated without spin–orbit coupling, which would split Pt 5d."], "structure": {"cell": {"a": 9.516, "b": 4.115, "c": 9.715, "beta": 115.96}, "sites": [["Mg", "4i", 0.0037, 0, 0.3197], ["Mg", "4i", 0.1923, 0, 0.1101], ["Pt", "4i", 0.2757, 0, 0.6602], ["Si", "4i", 0.3605, 0, 0.4468], ["Si", "4i", 0.4782, 0, 0.1105]], "relaxed_in": "r²SCAN", "starting_structure": "a calculated one from the Open Quantum Materials Database"}, "values": {"filled_shells": {"Pt 5d": {"electrons_per_atom": 9.1, "centre_eV": -4.63, "lower_mark_eV": -6.4, "upper_mark_eV": -2.6}, "Si 3p": {"electrons_per_atom": 3.5, "centre_eV": -3.81, "lower_mark_eV": -7.4, "upper_mark_eV": -0.9}}, "states_at_the_fermi_level_per_eV_per_atom": 0.25, "mean_states_per_eV_per_atom_in_ranges_from_the_fermi_level": {"−1.5 to 0 eV": 0.29, "−0.3 to 0 eV": 0.25, "0 to 0.3 eV": 0.27, "0 to 1.5 eV": 0.23}, "shares_at_the_fermi_level_percent": {"Si 3p": 58, "Pt 5d": 14, "the rest": 29}, "states_at_the_fermi_level_per_eV_per_atom_of_its_element": {"Pt 5d": 0.17, "Si 3p": 0.36}}, "ground_state": {"method": "r²SCAN", "program": "our DFT code", "energy_above_hull_meV_per_atom": 9, "magnetic_order": "none"}, "notes_on_the_results": {"notes": ["Within 1.5 eV of the Fermi level the density of states, per eV and atom and averaged over about 0.1 eV, is highest (0.36) at −1.40 eV. Within 1.5 eV of the Fermi level it is lowest (0.18) at +1.30 eV."]}, "run_times": {"this_property": ["Our DFT code, r²SCAN single point with density of states (10 atoms, 10×10×10 k-mesh, 18×18×18 k-mesh for the density of states): 88 s on 16 vCPUs (AMD EPYC)."]}}